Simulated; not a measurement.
{"series": "dissociative adsorption, as the face changes (reaction: Si₂H₆(g) → Si₂H₅* + H*; crystal: Si; cover of the other sites: none)", "what_changes": "the face", "about": "These values are gathered from the members' own records, and the series may have further members that aren't given here. A pair of members is compared in the methods that have both. The methods disagree on it if two put it in opposite orders, each by more than any stated margin, and it's otherwise too close to tell if one is within that margin. Signs are counted likewise. A percentage is null where the mean size is within the margin. Agreement between methods doesn't show that they're right.", "quantities": [{"quantity": "the barrier from the lowest earlier minimum on the surface to the saddle, in eV", "methods_and_checks": ["Plane-wave PAW DFT on slabs in the DFT code, with no zero-point terms. A learned potential proposed the structures, r²SCAN+rVV10 converged them, and any other method is a single point on those. This sort of step missed our check against measurements. Against 3 measured activation energies of hydrides' and HCl's sticking on Si(001) and Ge(001), with zero-point terms added and the lowest of our mechanisms for each, r²SCAN+rVV10 was off by 0.33 eV on average (98% of their mean size), and too low in each. On the same structures the error was 0.26 eV (77%) in HSE06-D3(BJ), 0.21 eV (62%) in rev-vdW-DF2, 0.19 eV (57%) in RPBE. An apparent activation energy of sticking is only a rough measure of the saddle's energy from the gas. RPBE has no dispersion term, so can put a state that dispersion binds, as it does a large adsorbed molecule, far too high. The methods' agreement is therefore also counted without it."], "members": [{"member": "(001)-2×1 in a cell of four dimers, at the two atoms of one dimer (bare Si and bare Si)", "r²SCAN+rVV10": 0.11, "HSE06-D3(BJ)": 0.15, "rev-vdW-DF2": 0.17, "RPBE": 0.22}, {"member": "(001)-2×1 with rebonded SB steps, at two neighbouring rebonded atoms at a step's foot (bare Si and bare Si)", "note": "Its own record lists a doubt.", "r²SCAN+rVV10": 0.18, "HSE06-D3(BJ)": 0.23, "rev-vdW-DF2": 0.21, "RPBE": 0.18}, {"member": "(001)-2×1, at the two atoms of one dimer (bare Si and bare Si)", "r²SCAN+rVV10": 0.17, "HSE06-D3(BJ)": 0.23, "rev-vdW-DF2": 0.26, "RPBE": 0.18}, {"member": "(111)-2×2 with adatoms, at an adatom and the nearest rest atom (bare Si and bare Si)", "note": "Its value was withheld."}], "agreement": {"margin": 0.03, "all methods but RPBE": {"on_each_member's_sign": {"agree": 3, "disagree": 0}, "on_each_pair's_order": {"agree": 2, "disagree": 0, "too_close_to_tell": 1}}, "all methods": {"on_each_member's_sign": {"agree": 3, "disagree": 0}, "on_each_pair's_order": {"agree": 0, "disagree": 2, "too_close_to_tell": 1}}, "HSE06-D3(BJ) against r²SCAN+rVV10": {"on_each_member's_sign": {"agree": 3, "disagree": 0}, "on_each_pair's_order": {"agree": 2, "disagree": 0, "too_close_to_tell": 1}, "mean_difference": 0.05, "mean_absolute_difference_as_percent_of_the_mean_size": 32.6, "mean_absolute_difference_in_changes_between_members_as_percent_of_their_mean_size": 28.6}, "rev-vdW-DF2 against r²SCAN+rVV10": {"on_each_member's_sign": {"agree": 3, "disagree": 0}, "on_each_pair's_order": {"agree": 2, "disagree": 0, "too_close_to_tell": 1}, "mean_difference": 0.06, "mean_absolute_difference_as_percent_of_the_mean_size": 39.1, "mean_absolute_difference_in_changes_between_members_as_percent_of_their_mean_size": 85.7}, "RPBE against r²SCAN+rVV10": {"on_each_member's_sign": {"agree": 3, "disagree": 0}, "on_each_pair's_order": {"agree": 0, "disagree": 2, "too_close_to_tell": 1}, "mean_difference": 0.04, "mean_absolute_difference_as_percent_of_the_mean_size": 26.1, "mean_absolute_difference_in_changes_between_members_as_percent_of_their_mean_size": 157.1}}}, {"quantity": "the largest rise on the whole way from the reactants to the products, any desorption included, in eV", "methods_and_checks": ["Plane-wave PAW DFT on slabs in the DFT code, with no zero-point terms. A learned potential proposed the structures, r²SCAN+rVV10 converged them, and any other method is a single point on those. This sort of step missed our check against measurements. Against 3 measured activation energies of hydrides' and HCl's sticking on Si(001) and Ge(001), with zero-point terms added and the lowest of our mechanisms for each, r²SCAN+rVV10 was off by 0.33 eV on average (98% of their mean size), and too low in each. On the same structures the error was 0.26 eV (77%) in HSE06-D3(BJ), 0.21 eV (62%) in rev-vdW-DF2, 0.19 eV (57%) in RPBE. An apparent activation energy of sticking is only a rough measure of the saddle's energy from the gas. RPBE has no dispersion term, so can put a state that dispersion binds, as it does a large adsorbed molecule, far too high. The methods' agreement is therefore also counted without it."], "members": [{"member": "(001)-2×1 in a cell of four dimers, at the two atoms of one dimer (bare Si and bare Si)", "r²SCAN+rVV10": 0.11, "HSE06-D3(BJ)": 0.15, "rev-vdW-DF2": 0.17, "RPBE": 0.3}, {"member": "(001)-2×1 with rebonded SB steps, at two neighbouring rebonded atoms at a step's foot (bare Si and bare Si)", "note": "Its own record lists a doubt.", "r²SCAN+rVV10": 0.18, "HSE06-D3(BJ)": 0.23, "rev-vdW-DF2": 0.21, "RPBE": 0.23}, {"member": "(001)-2×1, at the two atoms of one dimer (bare Si and bare Si)", "r²SCAN+rVV10": 0.17, "HSE06-D3(BJ)": 0.23, "rev-vdW-DF2": 0.26, "RPBE": 0.31}, {"member": "(111)-2×2 with adatoms, at an adatom and the nearest rest atom (bare Si and bare Si)", "note": "Its value was withheld."}], "agreement": {"margin": 0.03, "all methods but RPBE": {"on_each_member's_sign": {"agree": 3, "disagree": 0}, "on_each_pair's_order": {"agree": 2, "disagree": 0, "too_close_to_tell": 1}}, "all methods": {"on_each_member's_sign": {"agree": 3, "disagree": 0}, "on_each_pair's_order": {"agree": 0, "disagree": 1, "too_close_to_tell": 2}}, "HSE06-D3(BJ) against r²SCAN+rVV10": {"on_each_member's_sign": {"agree": 3, "disagree": 0}, "on_each_pair's_order": {"agree": 2, "disagree": 0, "too_close_to_tell": 1}, "mean_difference": 0.05, "mean_absolute_difference_as_percent_of_the_mean_size": 32.6, "mean_absolute_difference_in_changes_between_members_as_percent_of_their_mean_size": 28.6}, "rev-vdW-DF2 against r²SCAN+rVV10": {"on_each_member's_sign": {"agree": 3, "disagree": 0}, "on_each_pair's_order": {"agree": 2, "disagree": 0, "too_close_to_tell": 1}, "mean_difference": 0.06, "mean_absolute_difference_as_percent_of_the_mean_size": 39.1, "mean_absolute_difference_in_changes_between_members_as_percent_of_their_mean_size": 85.7}, "RPBE against r²SCAN+rVV10": {"on_each_member's_sign": {"agree": 3, "disagree": 0}, "on_each_pair's_order": {"agree": 0, "disagree": 1, "too_close_to_tell": 2}, "mean_difference": 0.127, "mean_absolute_difference_as_percent_of_the_mean_size": 82.6, "mean_absolute_difference_in_changes_between_members_as_percent_of_their_mean_size": 200.0}}}, {"quantity": "the saddle's energy from the gas, in eV", "methods_and_checks": ["Plane-wave PAW DFT on slabs in the DFT code, with no zero-point terms. A learned potential proposed the structures, r²SCAN+rVV10 converged them, and any other method is a single point on those. This sort of step missed our check against measurements. Against 3 measured activation energies of hydrides' and HCl's sticking on Si(001) and Ge(001), with zero-point terms added and the lowest of our mechanisms for each, r²SCAN+rVV10 was off by 0.33 eV on average (98% of their mean size), and too low in each. On the same structures the error was 0.26 eV (77%) in HSE06-D3(BJ), 0.21 eV (62%) in rev-vdW-DF2, 0.19 eV (57%) in RPBE. An apparent activation energy of sticking is only a rough measure of the saddle's energy from the gas. RPBE has no dispersion term, so can put a state that dispersion binds, as it does a large adsorbed molecule, far too high. The methods' agreement is therefore also counted without it."], "members": [{"member": "(001)-2×1 in a cell of four dimers, at the two atoms of one dimer (bare Si and bare Si)", "r²SCAN+rVV10": -0.45, "HSE06-D3(BJ)": -0.61, "rev-vdW-DF2": -0.35, "RPBE": 0.3}, {"member": "(001)-2×1 with rebonded SB steps, at two neighbouring rebonded atoms at a step's foot (bare Si and bare Si)", "note": "Its own record lists a doubt.", "r²SCAN+rVV10": -0.53, "HSE06-D3(BJ)": -0.71, "rev-vdW-DF2": -0.46, "RPBE": 0.23}, {"member": "(001)-2×1, at the two atoms of one dimer (bare Si and bare Si)", "r²SCAN+rVV10": -0.46, "HSE06-D3(BJ)": -0.6, "rev-vdW-DF2": -0.35, "RPBE": 0.31}, {"member": "(111)-2×2 with adatoms, at an adatom and the nearest rest atom (bare Si and bare Si)", "note": "Its value was withheld."}], "agreement": {"margin": 0.03, "all methods but RPBE": {"on_each_member's_sign": {"agree": 3, "disagree": 0}, "on_each_pair's_order": {"agree": 2, "disagree": 0, "too_close_to_tell": 1}}, "all methods": {"on_each_member's_sign": {"agree": 0, "disagree": 3}, "on_each_pair's_order": {"agree": 2, "disagree": 0, "too_close_to_tell": 1}}, "HSE06-D3(BJ) against r²SCAN+rVV10": {"on_each_member's_sign": {"agree": 3, "disagree": 0}, "on_each_pair's_order": {"agree": 2, "disagree": 0, "too_close_to_tell": 1}, "mean_difference": -0.16, "mean_absolute_difference_as_percent_of_the_mean_size": 33.3, "mean_absolute_difference_in_changes_between_members_as_percent_of_their_mean_size": 50.0}, "rev-vdW-DF2 against r²SCAN+rVV10": {"on_each_member's_sign": {"agree": 3, "disagree": 0}, "on_each_pair's_order": {"agree": 2, "disagree": 0, "too_close_to_tell": 1}, "mean_difference": 0.0933, "mean_absolute_difference_as_percent_of_the_mean_size": 19.4, "mean_absolute_difference_in_changes_between_members_as_percent_of_their_mean_size": 50.0}, "RPBE against r²SCAN+rVV10": {"on_each_member's_sign": {"agree": 0, "disagree": 3}, "on_each_pair's_order": {"agree": 2, "disagree": 0, "too_close_to_tell": 1}, "mean_difference": 0.76, "mean_absolute_difference_as_percent_of_the_mean_size": 158.3, "mean_absolute_difference_in_changes_between_members_as_percent_of_their_mean_size": 25.0}}}, {"quantity": "the adsorption energy, in eV", "methods_and_checks": ["Plane-wave PAW DFT on slabs in the DFT code, with no zero-point terms. A learned potential proposed the structures, r²SCAN+rVV10 converged them, and any other method is a single point on those. This sort of step missed our check against measurements. Against 3 measured activation energies of hydrides' and HCl's sticking on Si(001) and Ge(001), with zero-point terms added and the lowest of our mechanisms for each, r²SCAN+rVV10 was off by 0.33 eV on average (98% of their mean size), and too low in each. On the same structures the error was 0.26 eV (77%) in HSE06-D3(BJ), 0.21 eV (62%) in rev-vdW-DF2, 0.19 eV (57%) in RPBE. An apparent activation energy of sticking is only a rough measure of the saddle's energy from the gas. RPBE has no dispersion term, so can put a state that dispersion binds, as it does a large adsorbed molecule, far too high. The methods' agreement is therefore also counted without it."], "members": [{"member": "(001)-2×1 in a cell of four dimers, at the two atoms of one dimer (bare Si and bare Si)", "r²SCAN+rVV10": -0.57, "HSE06-D3(BJ)": -0.76, "rev-vdW-DF2": -0.52, "RPBE": 0.08}, {"member": "(001)-2×1 with rebonded SB steps, at two neighbouring rebonded atoms at a step's foot (bare Si and bare Si)", "note": "Its own record lists a doubt.", "r²SCAN+rVV10": -0.71, "HSE06-D3(BJ)": -0.94, "rev-vdW-DF2": -0.68, "RPBE": 0.05}, {"member": "(001)-2×1, at the two atoms of one dimer (bare Si and bare Si)", "r²SCAN+rVV10": -0.63, "HSE06-D3(BJ)": -0.83, "rev-vdW-DF2": -0.61, "RPBE": 0.14}, {"member": "(111)-2×2 with adatoms, at an adatom and the nearest rest atom (bare Si and bare Si)", "note": "Its own record lists a doubt.", "r²SCAN+rVV10": -0.36, "HSE06-D3(BJ)": -0.57, "rev-vdW-DF2": -0.38, "RPBE": 0.18}], "agreement": {"margin": 0.03, "all methods but RPBE": {"on_each_member's_sign": {"agree": 4, "disagree": 0}, "on_each_pair's_order": {"agree": 6, "disagree": 0}}, "all methods": {"on_each_member's_sign": {"agree": 0, "disagree": 4}, "on_each_pair's_order": {"agree": 4, "disagree": 1, "too_close_to_tell": 1}}, "HSE06-D3(BJ) against r²SCAN+rVV10": {"on_each_member's_sign": {"agree": 4, "disagree": 0}, "on_each_pair's_order": {"agree": 6, "disagree": 0}, "mean_difference": -0.207, "mean_absolute_difference_as_percent_of_the_mean_size": 36.6, "mean_absolute_difference_in_changes_between_members_as_percent_of_their_mean_size": 11.7}, "rev-vdW-DF2 against r²SCAN+rVV10": {"on_each_member's_sign": {"agree": 4, "disagree": 0}, "on_each_pair's_order": {"agree": 6, "disagree": 0}, "mean_difference": 0.02, "mean_absolute_difference_as_percent_of_the_mean_size": 5.3, "mean_absolute_difference_in_changes_between_members_as_percent_of_their_mean_size": 19.8}, "RPBE against r²SCAN+rVV10": {"on_each_member's_sign": {"agree": 0, "disagree": 4}, "on_each_pair's_order": {"agree": 4, "disagree": 1, "too_close_to_tell": 1}, "mean_difference": 0.68, "mean_absolute_difference_as_percent_of_the_mean_size": 119.8, "mean_absolute_difference_in_changes_between_members_as_percent_of_their_mean_size": 72.1}}}, {"quantity": "the reaction energy, in eV", "methods_and_checks": ["Plane-wave PAW DFT on slabs in the DFT code, with no zero-point terms. A learned potential proposed the structures, r²SCAN+rVV10 converged them, and any other method is a single point on those. This sort of step missed our check against measurements. Against 3 measured activation energies of hydrides' and HCl's sticking on Si(001) and Ge(001), with zero-point terms added and the lowest of our mechanisms for each, r²SCAN+rVV10 was off by 0.33 eV on average (98% of their mean size), and too low in each. On the same structures the error was 0.26 eV (77%) in HSE06-D3(BJ), 0.21 eV (62%) in rev-vdW-DF2, 0.19 eV (57%) in RPBE. An apparent activation energy of sticking is only a rough measure of the saddle's energy from the gas. RPBE has no dispersion term, so can put a state that dispersion binds, as it does a large adsorbed molecule, far too high. The methods' agreement is therefore also counted without it."], "members": [{"member": "(001)-2×1 in a cell of four dimers, at the two atoms of one dimer (bare Si and bare Si)", "r²SCAN+rVV10": -2.55, "HSE06-D3(BJ)": -2.7, "rev-vdW-DF2": -2.31, "RPBE": -1.6}, {"member": "(001)-2×1 with rebonded SB steps, at two neighbouring rebonded atoms at a step's foot (bare Si and bare Si)", "note": "Its own record lists a doubt.", "r²SCAN+rVV10": -2.83, "HSE06-D3(BJ)": -3.03, "rev-vdW-DF2": -2.55, "RPBE": -1.89}, {"member": "(001)-2×1, at the two atoms of one dimer (bare Si and bare Si)", "r²SCAN+rVV10": -2.54, "HSE06-D3(BJ)": -2.69, "rev-vdW-DF2": -2.3, "RPBE": -1.59}, {"member": "(111)-2×2 with adatoms, at an adatom and the nearest rest atom (bare Si and bare Si)", "note": "Its own record lists a doubt.", "r²SCAN+rVV10": -2.09, "HSE06-D3(BJ)": -2.39, "rev-vdW-DF2": -1.89, "RPBE": -1.3}], "agreement": {"margin": 0.03, "all methods but RPBE": {"on_each_member's_sign": {"agree": 4, "disagree": 0}, "on_each_pair's_order": {"agree": 5, "disagree": 0, "too_close_to_tell": 1}}, "all methods": {"on_each_member's_sign": {"agree": 4, "disagree": 0}, "on_each_pair's_order": {"agree": 5, "disagree": 0, "too_close_to_tell": 1}}, "HSE06-D3(BJ) against r²SCAN+rVV10": {"on_each_member's_sign": {"agree": 4, "disagree": 0}, "on_each_pair's_order": {"agree": 5, "disagree": 0, "too_close_to_tell": 1}, "mean_difference": -0.2, "mean_absolute_difference_as_percent_of_the_mean_size": 8.0, "mean_absolute_difference_in_changes_between_members_as_percent_of_their_mean_size": 22.4}, "rev-vdW-DF2 against r²SCAN+rVV10": {"on_each_member's_sign": {"agree": 4, "disagree": 0}, "on_each_pair's_order": {"agree": 5, "disagree": 0, "too_close_to_tell": 1}, "mean_difference": 0.24, "mean_absolute_difference_as_percent_of_the_mean_size": 9.6, "mean_absolute_difference_in_changes_between_members_as_percent_of_their_mean_size": 10.8}, "RPBE against r²SCAN+rVV10": {"on_each_member's_sign": {"agree": 4, "disagree": 0}, "on_each_pair's_order": {"agree": 5, "disagree": 0, "too_close_to_tell": 1}, "mean_difference": 0.907, "mean_absolute_difference_as_percent_of_the_mean_size": 36.3, "mean_absolute_difference_in_changes_between_members_as_percent_of_their_mean_size": 22.0}}}]}